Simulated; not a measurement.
{"formula": "ScFeRh4Al2", "space_group": "P4/mmm", "property": "Bader charges", "method": {"name": "r²SCAN, with Bader's analysis of the density", "program": "our DFT code", "known_error": "In our tests on over 100 crystals, our DFT code's and VASP's mean charges of an element differed by 0.01 e in the median, and by about 0.3 e at most, in perchlorates, where our DFT code's match a calculation with all the electrons."}, "notes": ["Sites are numbered by element in the order of the structure's list, and are given only where an element's atoms differ by 0.05 e or more.", "A Bader charge is not an oxidation state: in a salt it's usually smaller, and in an alloy it also counts how the atoms share the space.", "Our own script averages the atoms' charges, and gives any maximum of the density on a bond between two like atoms of a non-metal or metalloid to those atoms.", "Electrons between the atoms, as in an electride, count as an atom's unless the density has a maximum there.", "The remaining notes are on the crystal's structure and ground state.", "r²SCAN can give a metal moments that are too large, or that the real one lacks, and can choose the wrong order."], "structure": {"cell": {"a": 4.288, "c": 6.098}, "sites": [["Sc", "1a", 0, 0, 0], ["Fe", "1d", 0.5, 0.5, 0.5], ["Rh", "4i", 0, 0.5, 0.2607], ["Al", "1b", 0, 0, 0.5], ["Al", "1c", 0.5, 0.5, 0]], "relaxed_in": "r²SCAN", "starting_structure": "a calculated one from the Open Quantum Materials Database"}, "values": {"mean_charges_e": {"Sc": 1.58, "Fe": 0.72, "Rh": -1.48, "Al": 1.81}, "charges_of_unlike_sites_e": {"Al1": 1.92, "Al2": 1.7}, "mean_basin_volumes_Å3": {"Sc": 9.1, "Fe": 10.2, "Rh": 20.0, "Al": 6.4}}, "ground_state": {"method": "r²SCAN", "program": "our DFT code", "energy_above_hull_meV_per_atom": 0, "magnetic_order": "antiferromagnetic"}, "run_times": {"this_property": ["Our DFT code, r²SCAN single point with Bader charges (16 atoms, 384 k-points, spin-polarised): 27 s on 16 vCPUs (AMD EPYC)."]}}